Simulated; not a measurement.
{"formula": "Rb3Na2AgF9", "space_group": "C2/m", "property": "orbital make-up of the electronic states", "method": {"name": "r²SCAN, with Löwdin's projections of the states", "program": "our DFT code", "known_error": "In our tests on 61 crystals, our DFT code and VASP agreed within 0.05 eV on a centre and 1 point on a share nine times in ten, but another choice of orbitals often changes a share by 10 to 60% of itself, and typically moves a centre by 0.1 eV, or by 0.3 for an early metal's d and 0.7 for a metal's p."}, "notes": ["Our DFT code projects the states on free atoms' orbitals, made orthogonal by Löwdin's method, and our own script averages over energy, so counts and shares are approximate.", "A shell's centre is the mean energy of the middle 80% of its filled states, over all its element's atoms, and its marks are the means around their 10% and 90% points. Its count includes its share of the bonds, so a formally empty shell has one too.", "What a shell has below the lowest energy that is counted, as in the 2s bands of N, O and F, is left out, so its count can be short.", "Energies are from the Fermi level, and states are counted down to −12 eV, or −17 for Rb 4p. A shell may have gaps between its marks, so its centre is a mean and needn't be a level. Weight in a distant band can pull a mark far out, and the centre too.", "Densities of states are of both spins, and are converged to about 5%, except beside narrow peaks and in dips. Those at the Fermi level are averaged over about 0.1 eV, so beside a steep edge they take in its tail.", "The empty d shell of Rb isn't projected on, though those of Ca, Sr and Ba are. So the other atoms' figures take in part of that weight, and can read up to about a fifth higher than they would beside one of those three.", "The rest of the states lies in shells that aren't named, such as most elements' outer s, or in no orbital, as between the atoms. Most metals' empty p shells aren't projected on, so their neighbours' counts and shares take in part of that weight.", "These states are calculated without spin–orbit coupling, which would split Rb 4p.", "The remaining notes are on the crystal's structure and ground state.", "Without a U, r²SCAN can turn an insulating oxide or halide with moments into a metal.", "r²SCAN can give a metal moments that are too large, or that the real one lacks, and can choose the wrong order."], "caution": "The crystal's structure or ground state is in some doubt; see the notes after the results.", "values": {"filled_shells": {"Rb 4p": {"electrons_per_atom": 6.0, "centre_eV": -7.63, "lower_mark_eV": -7.8, "upper_mark_eV": -7.4}, "Ag 4d": {"electrons_per_atom": 8.7, "centre_eV": -4.95, "lower_mark_eV": -6.7, "upper_mark_eV": -1.6}, "F 2p": {"electrons_per_atom": 5.7, "centre_eV": -2.02, "lower_mark_eV": -4.6, "upper_mark_eV": -0.5}}, "states_at_the_fermi_level_per_eV_per_atom": 0.58, "mean_states_per_eV_per_atom_in_ranges_from_the_fermi_level": {"−1.5 to 0 eV": 0.85, "−0.3 to 0 eV": 0.61, "0 to 0.3 eV": 0.22, "0 to 1.5 eV": 0.13}, "shares_at_the_fermi_level_percent": {"F 2p": 81, "Ag 4d": 17, "the rest": 2}, "states_at_the_fermi_level_per_eV_per_atom_of_its_element": {"Ag 4d": 1.49, "F 2p": 0.78}}, "structure": {"cell": {"a": 10.678, "b": 6.043, "c": 7.542, "beta": 90.8}, "sites": [["Rb", "2a", 0, 0, 0], ["Rb", "4i", 0.3303, 0, 0.7073], ["Na", "4i", 0.3352, 0, 0.1681], ["Ag", "2c", 0, 0, 0.5], ["F", "2b", 0, 0.5, 0], ["F", "4e", 0.25, 0.25, 0], ["F", "4i", 0.1676, 0, 0.3599], ["F", "8j", 0.0685, 0.2305, 0.6575]], "relaxed_in": "r²SCAN", "starting_structure": "a calculated one from the Alexandria database"}, "ground_state": {"method": "r²SCAN", "program": "our DFT code", "energy_above_hull_meV_per_atom": 22, "magnetic_order": "ferromagnetic", "kind_of_order_is_decided_in_this_method": false}, "notes_on_the_results": {"notes": ["Within 1.5 eV of the Fermi level the density of states, per eV and atom and averaged over about 0.1 eV, is highest (2.05) at −0.70 eV. It stays above half of that from −0.88 to −0.38 eV. Within 1.5 eV of the Fermi level it is lowest (0.000) at the upper end of that range.", "The remaining notes are on the crystal's structure and ground state.", "The crystal's relaxation began in space group P-3m1 with 15 atoms in the primitive cell, and didn't keep that symmetry.", "The magnetic order is undecided, since the lowest states are too close to rank with confidence.", "The ground state's Fermi level lies about 0.1 eV below a gap of about 0.5 eV, with 1 hole between them for every 15 atoms."]}, "run_times": {"this_property": ["Our DFT code, r²SCAN single point with density of states (30 atoms, 7×7×7 k-mesh, 13×13×13 k-mesh for the density of states, spin-polarised): 13 min on 16 vCPUs (Intel Xeon)."]}}